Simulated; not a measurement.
{"formula": "Zn2SnO4", "space_group": "Cmmm", "property": "point defect", "of": {"defect": "interstitial H"}, "method": {"name": "r²SCAN supercell at one k-point, searched from several starting structures in PBEsol, relaxed in VASP, given its energies by single points in our DFT code, corrected for its size, and set against HSE06's band edges", "program": "VASP 6.6.1 for the supercells' structures, with our DFT code for their energies, our DFT code for the band edges and the permittivity, and pydefect 0.10.1 for the correction", "known_error": "Hydrogen's levels were 0.07 eV from measured ones on average in eight semiconductors; formation energies were 0.5 eV off for Schottky and Frenkel pairs, nearly all in halides, and a like calculation of neutral oxygen vacancies was 0.8 eV off. All those tests but the oxygen vacancies' had VASP's energies for the supercells, and not our DFT code's. The cells weren't relaxed again in our DFT code, which would usually change the energies only slightly."}, "notes": ["Charges from +1 to −1 were calculated, in a supercell of 63 atoms whose images lie 9.5 Å apart. There, at one mean-value k-point, away from Γ, VASP relaxed twelve defect structures with PBEsol, and then, with r²SCAN, the best at each charge that the defect held. A relaxation stops, often at its first step in the second functional, once it is predicted to gain under 4 meV more in the first or 8 meV in the second, and that gain is counted. One that runs out of steps may have up to 50 meV left. The size correction (after Kumagai and Oba) uses a static permittivity of 9 to 41 by axis.", "Only its likeliest places were calculated, so a lower one may have been missed. Only the nearest neighbours are listed, so longer bonds may be left out. HSE06 often makes so wide a gap too narrow, by a few tenths of an eV or, in the widest, by over 2 eV, so levels may lie further from one edge or both than is given, and one just inside the true gap may be missed. The edges' error also passes into the formation energies of charged states, and of those with a shallow or localised carrier.", "The remaining notes are on the crystal's structure and ground state.", "The gap of an oxide of Zn, Cd, In or tetravalent Sn in r²SCAN is often half the real one."], "caution": "Some of these results are doubtful; see the notes after them.", "values": {"host_band_gap_eV": 2.48, "stable_charges": [1, 0], "transition_levels": [{"charges": "+1/0", "above_valence_band_eV": 2.47, "below_conduction_band_eV": 0.01, "kind": "shallow donor"}], "formation_energy_with_fermi_level_at_valence_band_top_eV": {"+1": -2.2, "0": 0.28}, "formation_energy_with_fermi_level_in_mid_gap_eV": -0.95, "growth_for_these_energies": {"favours_the_defect": "most", "chemical_potentials_from_elements_at_0_K_eV": {"H": -0.71}, "in_equilibrium_with": ["H₂ gas at 1000 K and 1 bar"]}}, "structure": {"cell": {"a": 5.701, "b": 8.912, "c": 3.222}, "sites": [["Zn", "4i", 0, 0.163, 0], ["Sn", "2c", 0.5, 0, 0.5], ["O", "4g", 0.2533, 0, 0], ["O", "4j", 0, 0.2759, 0.5]], "relaxed_in": "r²SCAN", "starting_structure": "a guess, made by putting other elements into another crystal's structure, and relaxing or resizing it with learned potentials"}, "ground_state": {"method": "r²SCAN", "program": "our DFT code", "energy_above_hull_meV_per_atom": 51, "magnetic_order": "none"}, "notes_on_the_results": {"notes": ["Aligned by the mean electrostatic potential, HSE06's valence-band top lies 0.89 eV below r²SCAN's, and its conduction-band bottom 0.27 eV above r²SCAN's, whose gap is 1.33 eV with the supercell's settings. These values leave out spin–orbit coupling, which hardly changes the ground state's gap. Unless it is said below, a deep level stays put while those edges move, so its depth changes by that edge's shift.", "The formation energies and levels are from single points in our DFT code with r²SCAN, at the same k-point, on the structures that VASP relaxed: the perfect cell's and the defect's at charges of +1, 0 and −1. The elements' energies are our DFT code's too, as the chemical potentials are. The structures, the spins, the orbitals that decide which states count and the band masses are VASP's. So are r²SCAN's own gap and band edges above.", "The level (+1/0) is shallow: no deeper state of its electron was found by a search that began in PBEsol, and a hydrogen-like model with a calculated band mass of 0.21 free-electron masses binds it by roughly 0.012 eV.", "At a charge of +1, it has 2 O at 1.21 Å.", "At a charge of +1 at least one starting structure didn't settle, or rearranged the whole cell, and is left out.", "With the Fermi level at the valence-band top, the formation energy is 5.39 eV at a charge of −1. By these runs that charge is never stable, and in a larger cell the defect may not keep it.", "H₂ is taken as no richer than at 1000 K and 1 bar, and all else is at 0 K. Steam and hydrogen's other gaseous compounds are counted only as solids at 0 K, so in a crystal that hydrogen reduces easily the true formation energy is higher. With the Fermi level less than 2.20 eV above the valence-band top its energy is below zero, so it would form until it had pushed the Fermi level back.", "The remaining notes are on the crystal's structure and ground state.", "Another structure of this formula, one from the Materials Project in space group Imma, lies 32 meV per atom below the crystal."]}, "run_times": {"this_property": ["Our DFT code, r²SCAN single point (7 atoms, 120 k-points): 4 s on 4 vCPUs (AMD EPYC).", "Our DFT code, HSE06 single point with band energies (7 atoms, 225 k-points, bands at 3 k-points): 39 s on 16 vCPUs (AMD EPYC).", "Our DFT code, r²SCAN single point with band energies (7 atoms, 250 k-points, bands at 4 k-points): 6 s on 4 vCPUs (AMD EPYC).", "Our DFT code, r²SCAN DFPT Γ-point phonons, permittivity and Born charges with their ground state (7 atoms, 288 k-points, further k-points of its own for the field's response): 37 s on 16 vCPUs (AMD EPYC).", "pydefect, finite-size charge corrections, 12 runs: 2 to 3 s each on 4 vCPUs (AMD EPYC), summing to 28 s.", "Our DFT code, r²SCAN single point, 4 runs (1 k-point): from 12 s (63 atoms) to 63 s (64 atoms, spin-polarised) on 4 vCPUs (Intel Xeon), summing to 2.5 min.", "Its runs, timed or not, include those on the perfect crystal, and any on an element, but not those behind its hull of competing phases."]}}